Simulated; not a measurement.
{"formula": "Ni3P", "space_group": "I-4", "property": "relaxed structure and ground state", "method": {"name": "PBE", "program": "dft", "in_general": "The crystal is relaxed with density functional theory in a plane-wave PAW code, using PBE, a GGA functional, with spin. DFT starts from a learned potential's guess (PET-MAD or PET-OMat) where that lies near the starting structure, and from the starting structure too where the guess goes far. A few collinear magnetic orders are tried wherever a moment survives, and the relaxation keeps the starting symmetry unless such an order lowers it. All this is at 0 K, for perfectly ordered crystals, without zero-point energy, spin–orbit coupling, a Hubbard U or long-range dispersion forces."}, "values": {"volume_Å3_per_atom": 10.98, "density_g_per_cm3": 7.82, "formation_energy_eV_per_atom": -0.45, "band_gap_eV": 0.0, "magnetic_order": "none"}, "structure": {"cell": {"a": 8.957, "c": 4.382}, "sites": [["Ni", "8g", 0.0327, 0.1345, 0.2259], ["Ni", "8g", 0.0771, 0.6122, 0.008], ["Ni", "8g", 0.168, 0.7206, 0.4961], ["P", "8g", 0.0486, 0.2146, 0.7305]], "relaxed_in": "PBE", "starting_structure": "a measured one from the Crystallography Open Database", "before_relaxation": {"space_group": "I-4", "cell": {"a": 8.95, "c": 4.385}, "sites": [["Ni", "8g", 0.031, 0.1349, 0.222], ["Ni", "8g", 0.0783, 0.6132, 0.002], ["Ni", "8g", 0.1677, 0.7201, 0.5], ["P", "8g", 0.0458, 0.2131, 0.73]]}}, "measured": ["Measured at an unlisted temperature: a = 8.950 Å and c = 4.385 Å (Skála and Drábek, Mineralogical Magazine, 2003; COD 9011823). The relaxed volume is 0.1% larger. In the measured cell, the relaxed fractional coordinates put every atom within 0.03 Å of its measured place."], "notes_on_the_results": {"notes": ["Relaxed Ni₃P: space group I-4, 16 atoms in the primitive cell, 10.98 Å³ per atom, 7.82 g/cm³", "Neighbours: Ni1 has 4 P at 2.29 to 2.35 Å and 7 Ni at 2.48 to 2.65 Å. Ni2 has 2 P at 2.21 and 2.27 Å and 12 Ni at 2.44 to 2.92 Å. Ni3 has 3 P (1 at 2.22, 1 at 2.27 and 1 at 2.33 Å) and 10 Ni at 2.49 to 2.82 Å. P has 9 Ni at 2.21 to 2.35 Å.", "Formation energy: −0.450 eV per atom, from ferromagnetic fcc Ni (space group Fm-3m) and black P (space group Cmce; measured enthalpies usually start from red P or else from white P, which lies higher).", "Magnetism: no moments. No lower state came from starting with parallel or opposed spins.", "Band gap (PBE): none, so it is a metal. The density of states at the Fermi level, averaged over about 0.1 eV, is 0.58 per eV per atom."]}, "run_times": {"this_calculation": ["PBE single point, 7 runs (16 atoms): from 28 s (180 k-points, light settings) to 3.3 min (180 k-points, spin-polarised, light settings) on 4 vCPUs (Intel Xeon), summing to 12 min.", "PBE single point, 5 runs (spin-polarised, light settings): from 42 s (16 atoms, 180 k-points) to 3.0 min (32 atoms, 96 k-points) on 16 vCPUs, summing to 7.6 min.", "PBE relaxation (16 atoms, 320 k-points, 6 steps): 49 s on 16 vCPUs (AMD EPYC).", "PBE single point with band energies (16 atoms, 320 k-points, bands at 193 k-points): 28 s on 16 vCPUs (AMD EPYC).", "Together these used 3.2 vCPU-hours."]}}